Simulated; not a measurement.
{"formula": "InVBr3", "space_group": "Pnma", "property": "altermagnetism and spin splitting", "method": {"name": "r²SCAN+U+rVV10 (U = 1 eV on V)", "program": "dft", "known_error": "Its classing of a given order agreed with a second analysis for all 137 antiferromagnets in our tests, so it is as sure as the calculated order and structure."}, "notes": ["In the calculated order, spins are opposed in all of the V–V pairs at 3.84 Å and in none at 3.91 Å. The real crystal's pattern can be another.", "The remaining notes are on the crystal's structure and ground state.", "In our tests on five chlorides and bromides, the gap in r²SCAN with a U was up to 1.5 eV too narrow.", "r²SCAN+U+rVV10 can choose the wrong magnetic order, or give one to a crystal that really has none."], "structure": {"cell": {"a": 9.201, "b": 3.915, "c": 15.305}, "sites": [["In", "4c", 0.0411, 0.25, 0.1734], ["V", "4c", 0.3445, 0.25, 0.9464], ["Br", "4c", 0.2221, 0.25, 0.792], ["Br", "4c", 0.327, 0.25, 0.5], ["Br", "4c", 0.4744, 0.25, 0.1027]], "relaxed_in": "r²SCAN+U+rVV10 (U = 1 eV on V)", "starting_structure": "a guess, made by putting other elements into another crystal's structure, and relaxing or resizing it with learned potentials"}, "values": {"is_altermagnet": false, "largest_spin_moment_within_a_sphere_μB": 2.57, "best_other_order_less_best_altermagnet_meV_per_magnetic_atom": -2.5}, "ground_state": {"method": "r²SCAN+U+rVV10", "program": "dft", "energy_above_hull_meV_per_atom": 8, "magnetic_order": "antiferromagnetic"}, "notes_on_the_results": {"notes": ["It isn't an altermagnet, since an inversion takes one spin's atoms to the other's, which makes the two spins' bands the same at every k-point. Of the orders that were searched, the best altermagnet lies 2.5 meV per V higher. That compares the best order of each sort on the structure and k-points of the search's rougher runs, and so leaves out what each gains by relaxing."]}}